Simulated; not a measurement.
{"material": "amorphous Hf₇₀Ta₁₆Si₁₄ oxide", "nominal_atomic_percent": {"Hf": 22.73, "O": 67.53, "Si": 4.55, "Ta": 5.19}, "how_its_cells_were_made": "The learned potential PET-MAD-S 1.6 cooled 6 melts of about 100 atoms (starting temperature 4300 to 4400 K) at 94 to 97 K/ps, with its pressure corrected to DFT's, to 45% of their starting temperature, and then to 300 K in a few ps. VASP, in r²SCAN+rVV10 without spin, then relaxed each glass's atoms and volume at 0 K. Springs kept the hot anions from pairing. So fast a quench leaves more disorder than a real glass has, and the composition may really crystallise or unmix.", "cell": "Number 4 of 6. One cell's values scatter about the glass's.", "atoms_in_the_cell": {"Hf": 23, "O": 66, "Si": 5, "Ta": 4}, "structure": {"method": "A learned potential's quench, last relaxed in r²SCAN+rVV10 by our DFT code.", "cubic_cell_side_angstrom": 10.709, "positions_angstrom": {"Hf": [[3.01, 0.77, 1.76], [10.21, 0.66, 10.66], [4.12, 4.22, 0.55], [2.04, 5.3, 8.81], [2.57, 4.0, 3.52], [0.24, 0.32, 7.07], [10.64, 8.25, 10.29], [3.35, 1.13, 5.67], [5.88, 10.37, 3.02], [2.69, 1.92, 9.4], [0.2, 1.7, 4.02], [0.48, 5.48, 1.51], [7.4, 8.75, 0.35], [0.07, 4.9, 5.47], [6.45, 1.93, 0.61], [5.35, 8.37, 5.91], [8.08, 0.26, 5.55], [7.04, 5.42, 6.19], [8.27, 8.7, 8.1], [5.79, 2.96, 3.67], [8.27, 2.29, 8.58], [9.42, 5.73, 8.56], [5.57, 10.7, 8.02]], "O": [[9.6, 3.28, 3.83], [2.56, 8.67, 10.36], [3.63, 0.04, 3.83], [6.69, 9.53, 9.23], [3.27, 7.28, 2.34], [6.08, 1.94, 9.2], [0.38, 5.0, 7.65], [1.57, 1.03, 0.17], [10.03, 10.55, 3.78], [8.32, 1.64, 10.46], [7.53, 9.57, 4.1], [3.84, 2.17, 0.35], [4.22, 9.58, 1.69], [8.73, 7.37, 10.11], [6.72, 4.35, 4.6], [0.8, 5.27, 3.5], [4.08, 3.81, 9.08], [4.32, 8.79, 7.82], [9.37, 9.79, 6.74], [0.61, 6.79, 5.84], [5.14, 1.41, 2.21], [10.23, 7.75, 8.07], [6.88, 9.4, 6.73], [9.06, 9.73, 9.77], [1.59, 3.5, 9.52], [2.16, 4.43, 1.48], [2.91, 5.32, 7.02], [1.98, 7.42, 8.25], [4.69, 10.45, 6.13], [3.94, 0.03, 9.37], [3.51, 5.38, 4.51], [2.2, 0.69, 7.77], [10.14, 9.7, 1.14], [5.08, 8.7, 3.95], [5.16, 6.38, 6.43], [7.51, 2.73, 2.23], [3.36, 7.75, 5.43], [9.43, 7.78, 3.7], [6.02, 3.82, 0.35], [10.13, 1.45, 8.63], [8.6, 4.1, 9.13], [4.04, 2.68, 4.69], [1.41, 9.25, 6.84], [6.59, 1.14, 4.37], [9.53, 4.43, 1.44], [1.95, 2.01, 2.91], [4.38, 1.96, 7.41], [7.1, 7.19, 4.95], [6.91, 10.51, 1.26], [7.3, 7.91, 2.21], [7.77, 6.77, 7.72], [4.46, 4.01, 2.51], [8.97, 4.94, 6.35], [7.27, 1.1, 7.2], [3.44, 6.07, 10.48], [9.69, 1.48, 5.84], [1.35, 8.47, 4.17], [6.38, 3.9, 7.48], [1.8, 9.86, 2.28], [5.66, 7.75, 0.13], [1.4, 0.71, 5.38], [1.28, 3.32, 5.13], [10.03, 1.8, 1.82], [0.38, 7.5, 1.52], [0.39, 6.08, 10.06], [0.73, 9.88, 9.23]], "Si": [[3.62, 6.16, 5.87], [5.25, 3.07, 8.23], [9.11, 3.11, 2.27], [0.85, 7.74, 7.08], [7.83, 7.99, 3.73]], "Ta": [[3.9, 7.79, 0.62], [3.1, 8.8, 3.51], [2.67, 9.45, 8.55], [0.02, 9.0, 2.93]]}}, "density": {"method": "The volume that VASP's r²SCAN+rVV10 gave after the learned potential's quench.", "known_error": "It was 4% from the measured density (root mean square) in 45 oxide glasses and dense films.", "g_per_cm3": 8.15}, "thermal_conductivity": {"method": "Calculated by the harmonic theory of Allen and Feldman, in r²SCAN+rVV10 without spin, by our plane-wave PAW DFT code. That relaxed the cell's atoms again at its volume, to 0.003 eV/Å, and found its force constants by perturbation theory, at 500 eV and Γ. They were interpolated to 4×4×4 wavevectors, with the long-ranged forces of the Born charges. A mode's diffusivity sums its couplings to the others by the heat flux, and we gave that sum's delta function a Gaussian's standard deviation of 1.2 meV, which is four spacings of the lower half of the modes. The modes have Bose–Einstein statistics, and the structure is frozen at every temperature. Anharmonicity, the long free paths of sound waves, any electrons' heat and a film's interfaces are left out.", "known_error": "It usually reads low, and it failed its check on films. For about 55 bulk oxide glasses at room temperature, it gave a median 0.8 of the measured value, and 0.65 to 1.1 for eight in ten. About a quarter of those were measured as diffusivities, which we multiplied by our own heat capacities. For 19 oxide and nitride films the median was 0.8 too, but that range was 0.5 to 1.6, and it predicted the changes between one laboratory's films no better than assuming none. In–Zn and In–Ga–Zn oxides read 0.45 to 0.75, and no oxide of Hf or Zr could be checked. Other temperatures are nearly unchecked, and the cold values can be much lower still, as Si₃N₄'s was at 100 K.", "at_300_k_w_per_m_k": 0.726, "along_x_y_and_z_at_300_k_w_per_m_k": [0.768, 0.664, 0.745], "by_temperature_w_per_m_k": {"100 K": 0.357, "150 K": 0.491, "200 K": 0.594, "250 K": 0.67, "300 K": 0.726, "400 K": 0.797, "500 K": 0.837, "600 K": 0.862}}, "dielectric_response": {"method": "Perturbation theory in r²SCAN+rVV10 by our DFT code, on a shifted 2×2×2 mesh, with the ions' part from the harmonic modes at Γ. One soft mode can dominate that part in a cell.", "known_error": "These weren't themselves checked against measurements. In 356 oxide cells both constants were a median 2% above those of a method in VASP, whose static constant erred by about 25% against measured oxides. That one was 1.6 to 1.8 times too high for five of nine films with much La or Zr, and only 0.4 to 0.6 of the four highest measured constants, those of Nb₂O₅, SrTa₂O₆, LaLuO₃ and a bismuth borate.", "electronic_dielectric_constant": 4.03, "static_dielectric_constant": 17.0, "mean_born_charges_e": {"Hf": 4.93, "O": -2.33, "Si": 3.62, "Ta": 5.57}}, "run_times": ["r²SCAN+rVV10 relaxation, perturbation theory with a field and Allen–Feldman sums in our DFT code (98 atoms): 748 s on 16 vCPUs (AMD EPYC)."]}